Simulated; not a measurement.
{"formula": "MnPS3", "space_group": "P-31m", "property": "relaxed structure and formation energy", "method": {"name": "r²SCAN+rVV10", "program": "dft", "known_error": "On layered crystals in our tests, it missed measured formation enthalpies by 0.08 eV per atom and volumes by 1.9% on average. Its competing phases and elements may have used any of our builds. Put on one zero, their energies agreed within 0.13 meV per atom in nine of ten, but about one magnetic run in fifty ended in another state."}, "notes": ["A learned potential took the relaxation's first steps, and DFT finished it. No distortion of lower symmetry was looked for, except any that an order of spins or orbitals brings, so the crystal may be unstable against one.", "The hull is built from a list of measured and predicted phases of these elements, in the same method. Most of those were relaxed by a learned potential and then loosely by DFT, which in a few left the potential's cell as it was.", "In our tests the cohesive energies of 22 transition metals missed by 0.4 eV per atom on average, and a compound carries its elements' errors in proportion.", "Its gap is called direct or indirect in the zone of the magnetic cell, which is twice as large as the crystal's primitive cell and folds its bands.", "Without a U, the gap in r²SCAN+rVV10 of a compound with moments on an open d shell can be several times too narrow.", "r²SCAN+rVV10 can choose the wrong magnetic order, or give one to a crystal that really has none."], "values": {"formation_energy_eV_per_atom": -0.669, "energy_above_hull_meV_per_atom": 0, "cohesive_energy_eV_per_atom": 3.92, "band_gap_eV": 1.92, "gap_is_direct": false, "least_direct_gap_eV": 1.94, "density_g_per_cm3": 2.95, "volume_Å3_per_atom": 20.47, "magnetic_order": "antiferromagnetic", "kind_of_order_is_decided_in_this_method": true, "net_moment_μB_per_formula_unit": 0.0, "dimensions_of_bonding": 2, "is_polar": false, "nearest_neighbours_Å": {"P–S": 2.03, "Mn–S": 2.6}, "neighbours": {"Mn": "6 S at 2.60 Å [MnS₆ octahedron, angles 85 to 96°]", "P": "3 S at 2.03 Å and 1 P at 2.20 Å", "S": "1 P at 2.03 Å and 2 Mn at 2.60 Å"}, "shortest_distances_of_other_pairs_Å": {"Mn–Mn": 3.48}, "lowest_mixture_of_other_formulas": [{"formula": "MnPS4", "space_group": "C2/m", "share_of_atoms": 0.6, "formation_energy_eV_per_atom": -0.541, "structure_is_by_analogy": true}, {"formula": "MnS", "space_group": "F-43m", "share_of_atoms": 0.2, "formation_energy_eV_per_atom": -1.103, "structure_is_from": "the Materials Project"}, {"formula": "PS", "space_group": "P2_1/c", "share_of_atoms": 0.2, "formation_energy_eV_per_atom": -0.182, "structure_is_by_analogy": true}], "energy_above_that_mixture_meV_per_atom": -87}, "measured": ["Measured on MnPS3 (layered MPS3 structure, C2/m): band gap 2.94 eV (5 K, optical).", "Measured on MnPS3 (C2/m): band gap 3.0 eV.", "Measured on MnPS3 (monoclinic, C2/m): band gap 3.0 eV.", "Measured on MnPS3 (C2/m): optical gap 2.94 eV (with localised transitions between d levels at lower energies, at 5 K).", "Measured on MnPS3 (monoclinic, C2/m): optical gap 3.0 eV."], "structure": {"cell": {"a": 6.029, "c": 6.502}, "sites": [["Mn", "2c", "1/3", "2/3", 0], ["P", "2e", 0, 0, 0.169], ["S", "6k", 0.3257, 0, 0.2486]], "relaxed_in": "r²SCAN+rVV10", "before_relaxation": {"source": "a calculated one from the Open Quantum Materials Database", "space_group": "P-31m", "cell": {"a": 6.059, "c": 7.007}, "sites": [["Mn", "2c", "1/3", "2/3", 0], ["P", "2e", 0, 0, 0.1575], ["S", "6k", 0.3261, 0, 0.2317]]}}, "notes_on_the_results": {"notes": ["Through its 6 S, Mn shares edges with 3 Mn, and corners with 6 P. Through its 3 S, P shares corners with 6 Mn.", "The strongest bonds, judged by their lengths, form layers, and the shortest contact between those is S–S at 3.81 Å.", "The formation energy is relative to antiferromagnetic δ-Mn (lower in r²SCAN+rVV10 than its usual form), black P (measured enthalpies usually start from red P or else from white P, which lies higher) and orthorhombic S₈.", "The MnS in the mixture lies 13 meV per atom below its usual form, which is in space group Fm-3m (COD 9008675).", "The PS in the mixture lies 24 meV per atom below a measured form, which is in space group C2/c (COD 2106562).", "Another structure of this formula, one from the Materials Project in space group C2/m, lies 2 meV per atom below the crystal, which counts as a tie, and has nearly the same volume."]}, "run_times": {"relaxation_and_ground_state": ["The learned potential PET-OMat, first guess at the structure, which DFT may not use (10 atoms): 12 s on 4 vCPUs (AMD EPYC).", "r²SCAN+rVV10 single point, 5 runs (spin-polarised): from 9 s (10 atoms, 4×4×4 k-mesh, light settings) to 13 s (20 atoms, 32 k-points, light settings) on 4 vCPUs (AMD EPYC), summing to 53 s.", "r²SCAN+rVV10 single point, 10 runs (spin-polarised, light settings): from 6 s (20 atoms, 32 k-points) to 18 s (20 atoms, 162 k-points) on 16 vCPUs (AMD EPYC), summing to 82 s.", "r²SCAN+rVV10 relaxation, 7 runs (spin-polarised): from 8 s (10 atoms, 4×4×4 k-mesh, 2 steps) to 15 s (20 atoms, 32 k-points, 8 steps) on 16 vCPUs (AMD EPYC), summing to 77 s.", "r²SCAN+rVV10 single point with band energies, 3 runs (20 atoms, 108 k-points, spin-polarised): from 15 s (bands at 24 k-points) to 24 s (bands at 58 k-points) on 16 vCPUs (AMD EPYC), summing to 60 s.", "Together these used 63 vCPU-minutes."]}}